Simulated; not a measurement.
{"formula": "Ca2HfO4", "space_group": "Pbam", "property": "vacancy", "of": {"defect": "Ca vacancy", "charge": 0}, "method": {"name": "r²SCAN supercell, relaxed in a fixed cell", "program": "dft", "known_error": "In 25 pure metals the vacancy's energy was 0.3 eV from the measured one on average and up to 1.1 eV off, and five vacancies other than O's in compounds with a gap were 0.2 to 1.1 eV too low; no alloy or metallic compound was checked, and of magnetic compounds only two oxides, whose O vacancies were 0.3 and 0.9 eV too high."}, "notes": ["It is in a supercell of 84 atoms that repeats every 11.3 Å.", "In the compound the chemical potential of Ca is at most its element's, and wherever it is lower, the vacancy costs less by as much.", "Only the neutral defect was calculated, though in a crystal with a gap a charged one may cost less.", "The values leave out spin–orbit coupling.", "The remaining notes are on the crystal's structure and ground state.", "The gap in r²SCAN is typically 20 to 30% too narrow, by our tests."], "caution": "Some of these results are doubtful; see the notes after them.", "values": {"formation_energy_with_its_atom_put_in_its_element_eV": 9.44, "the_same_with_no_atom_moved_eV": 10.91, "element_as": "fcc Ca (space group Fm-3m)", "change_of_net_moment_muB": null}, "structure": {"cell": {"a": 5.709, "b": 9.847, "c": 3.263}, "sites": [["Ca", "4g", 0.0668, 0.3195, 0], ["Hf", "2b", 0, 0, 0.5], ["O", "4g", 0.2278, 0.0444, 0], ["O", "4h", 0.1378, 0.8065, 0.5]], "relaxed_in": "r²SCAN", "starting_structure": "a calculated one from the Materials Project"}, "ground_state": {"method": "r²SCAN", "program": "dft", "energy_above_hull_meV_per_atom": 3, "magnetic_order": "none"}, "notes_on_the_results": {"notes": ["Relaxing moves the nearest atoms: 6 O by 0.09 to 0.23 Å outwards.", "It has no moment. A state with 1.8 μB lies 0.03 eV lower in this cell. It was set aside, since it lies higher once each has its estimated correction for band filling. That estimate is rough for such a vacancy, so its moment is unsure. The crystal's gap in r²SCAN is 4.37 eV, and the vacancy leaves 2.0 holes in the valence band or near it. Electrons or holes crowd the band of so small a cell, and an estimate of that, 0.23 eV, has been taken off the energy. Even so, the vacancy's energy can lie 0.5 eV from a lone one's.", "Many real oxides, nitrides and halides trap a hole on one or two anions beside a cation's vacancy, and a functional without exact exchange tends to spread it. So such a vacancy's empty levels may lie much deeper in the gap, and nothing here shows that it is a shallow acceptor.", "A learned potential (PET-OMat) gave DFT its first guess, and found no other low minimum by pushing the atoms around this vacancy. From the undistorted crystal, DFT reached the same energy. Four further starting structures for DFT had a new bond between two of the vacancy's anions. Those gave no clearly lower form. Also relaxed: the same site from a starting structure with bonded anions, 0.45 eV higher (its largest move is O's 1.14 Å and its shortest new contact is O–O at 1.51 Å); the same site from a starting structure with bonded anions, 0.50 eV higher (its largest move is O's 1.11 Å and its shortest new contact is O–O at 1.51 Å); the same site from a starting structure with bonded anions, 0.91 eV higher (its largest move is O's 0.94 Å and its shortest new contact is O–O at 1.51 Å).", "The remaining notes are on the crystal's structure and ground state.", "Learned potentials relaxed some other structures of this formula and put them higher, and DFT didn't calculate them, so one may still be lower."]}, "run_times": {"this_property": ["The learned potential PET-OMat, relaxations of a supercell with a vacancy (83 atoms, 1 defect position): 74 s on 16 vCPUs (AMD EPYC).", "r²SCAN relaxation in a fixed cell, 9 runs (9 k-points): from 39 s (83 atoms, 5 steps) to 1.7 min (83 atoms, spin-polarised, 5 steps) on 16 vCPUs (AMD EPYC), summing to 10 min.", "r²SCAN single point, 14 runs (83 atoms): from 40 s (9 k-points) to 87 s (9 k-points, spin-polarised) on 16 vCPUs (AMD EPYC), summing to 15 min.", "r²SCAN single point, 2 runs (14 atoms): 10 s (96 k-points) and 25 s (54 k-points) on 4 vCPUs (AMD EPYC).", "Together these used 7.2 vCPU-hours.", "Its runs, timed or not, include those on the perfect crystal, but not any shared ones behind its element's energy."]}}